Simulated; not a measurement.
{"material": "amorphous SiO₂/largely crystalline HfO₂ with an oxide layer of 50% Ge and 50% Pm", "family": "dipole layers between amorphous silica and largely crystalline hafnia", "design": {"dopant": "Pm", "codopant": "Ge", "share": 50}, "added_cations_1e14_per_cm2": {"Ge": 3.63, "Pm": 3.63}, "method": "Learned potentials made this structure. NEP89 quenched the two films, and PET-MAD relaxed them, and then, with every mass set to 25 u, melted the middle of the stack at 5000 K, held it at 3200 K for 4.5 ps, cooled it to 1400 K in 9 ps and then to 100 K, and relaxed it. r²SCAN in our DFT code at 500 eV (PAW, Γ point, dipole correction) then relaxed it for up to 12 steps, towards 0.12 eV/Å. Atoms tagged 0 stayed where the potentials put them, and those tagged 2 moved as one body. The undoped stacks' and crystalline oxides' values were calculated beforehand in our DFT code, with the same PAW files. A threshold shift is the vacuum step of a blank, which is the same stack with a layer of HfO₂, less this stack's. The learned potential is poor for open 4f shells, so it melted La in place of Pm, and only the DFT relaxation tells the two apart. There Pm is trivalent, with its 4f electrons held in the core, so their levels are left out of the gap.", "check_against_measurements": "This method missed its check: for six elements, differences between mean shifts were 0.32 V off, where 0.25 was allowed and predicting no change gives 0.44. That supports a large change's direction, and not its size. The other quantities are unchecked. No measured shift was compared for Ge. No measured shift was compared for Pm.", "limits": "There is no silicon channel, gate metal or fixed charge, and the layer was put at the interface by hand. The potentials have no explicit long-range electrostatics. PET-MAD's energies favour large dipoles more than r²SCAN's do, so it probably exaggerates differences between layers. The slab's free faces can set its gap. The melt's height is fixed by an assumed volume for each oxide, which the added thickness mostly repeats.", "note": "This is one small glass. Its step scatters from glass to glass by 0.6 to 1.2 V, depending on the layer, so only the mean of many is a prediction. A state's shares are as our DFT code divides it among the atoms, and another division would give other shares.", "caution": "Some of these results are doubtful; see the notes after them.", "zero_of_the_shifts": "The blank only adds HfO₂ to HfO₂, which should shift nothing, yet its vacuum step lies 0.26 ± 0.05 V from that of the stack with no layer, for an unknown cause. So the zero of these shifts is unsure by about that much, and those from the blank were mostly more negative than the measured ones. This layer's mean shift is negative from the blank and positive from the stack with no layer, so the calculation doesn't show which way it moves a threshold.", "threshold_shift_of_all_cells_V": {"mean": -0.233, "standard_error": 0.072, "cells": 126, "mean_from_the_stack_with_no_layer": 0.036}, "r2SCAN": {"vacuum_step_hafnia_less_silica_eV": -1.413, "slab_gap_eV": 4.269, "highest_filled_state_shares": {"O": 0.94, "Si": 0.0, "Hf": 0.05, "Ge": 0.0, "Pm": 0.0}, "lowest_empty_state_shares": {"O": 0.39, "Si": 0.0, "Hf": 0.61, "Ge": 0.0, "Pm": 0.0}, "threshold_shift_V": -0.514, "largest_force_left_eV_per_angstrom": 0.08, "dopants": {"Ge": {"effective_coordination_number": 4.21, "oxygen_bond_angstrom": 1.77, "share_of_its_oxygens_on_Si": 0.31, "share_of_its_oxygens_on_Hf": 0.44}, "Pm": {"effective_coordination_number": 5.25, "oxygen_bond_angstrom": 2.365, "share_of_its_oxygens_on_Si": 0.39, "share_of_its_oxygens_on_Hf": 0.61}}, "Si_O_Si_bridges": 42, "oxygens_on_one_Si": 12, "O_O_bonds": 0}, "structure_from_the_learned_potentials": {"cell_angstrom": [10.5, 10.5, 29.0], "elements": "O O O O Si O O Si Si Si O O Si O O O O Si Si O O O O O Si Si O Si O O O O O Si Si Si O Si Si Si Si O O O O O O Si O O O O O O O O O O Si Si Si O O Si O O Si O O O Si O O O O O Hf O O Hf O O O O Hf O O O O O O O Hf O Hf O Hf O O Hf O O Hf Hf Hf Hf O Hf Hf O O Hf O O Hf O O O O O O Hf Hf O Hf O O O O O Hf Hf Hf O O Hf O Hf O O Hf O O O Ge O Pm O Pm O O O Pm O O Ge O O Ge O Pm O O O O Ge", "tags": "1011010000011000100100010110010101111111100011011001010111101110100100012111122221221221111122111222111211122112121221212111211212122222122112221111111111111111111111", "positions_angstrom": [[0.942, 8.046, 9.801], [8.428, 9.501, 7.33], [1.143, 2.434, 9.583], [3.454, 9.029, 11.856], [6.46, 1.243, 5.854], [7.392, 8.978, 12.119], [7.334, 5.438, 5.571], [0.918, 10.482, 6.368], [5.293, 10.36, 8.099], [8.407, 6.592, 6.029], [3.147, 2.494, 5.937], [7.195, 0.166, 14.213], [7.163, 7.892, 10.954], [2.041, 4.934, 5.907], [6.105, 4.55, 7.821], [6.341, 0.931, 7.446], [5.143, 10.124, 9.67], [0.314, 2.493, 8.181], [7.405, 8.448, 8.026], [2.611, 10.128, 9.675], [0.814, 1.424, 7.091], [8.409, 8.034, 5.199], [5.873, 8.886, 7.637], [4.996, 5.181, 10.052], [0.693, 5.272, 6.775], [3.86, 10.093, 10.684], [6.025, 2.585, 12.339], [3.574, 0.929, 5.982], [9.287, 2.164, 8.574], [4.973, 2.718, 9.646], [3.861, 0.274, 7.458], [0.531, 2.364, 14.515], [2.281, 0.068, 5.47], [1.162, 9.531, 9.216], [3.126, 7.656, 12.77], [1.113, 5.52, 12.105], [7.482, 7.664, 14.674], [1.72, 6.679, 9.412], [8.503, 2.404, 10.035], [10.341, 9.655, 15.442], [1.661, 2.672, 13.38], [7.872, 6.982, 7.521], [10.147, 10.115, 5.42], [5.003, 0.852, 5.184], [4.43, 0.932, 11.468], [1.509, 5.535, 10.529], [0.218, 3.897, 7.44], [5.697, 1.986, 10.907], [2.95, 2.269, 14.276], [9.927, 5.966, 6.004], [1.153, 6.205, 8.003], [5.606, 7.72, 10.523], [7.592, 0.254, 5.194], [9.552, 0.265, 16.328], [3.555, 4.084, 7.948], [7.139, 1.541, 10.206], [3.942, 6.473, 12.007], [8.225, 3.976, 10.399], [0.548, 1.478, 10.783], [6.264, 4.364, 6.189], [4.464, 6.61, 10.49], [0.221, 0.038, 10.083], [3.31, 7.056, 9.425], [4.898, 4.13, 8.861], [9.559, 1.978, 11.244], [6.743, 2.852, 5.739], [3.355, 4.049, 6.322], [10.031, 5.426, 12.213], [0.94, 9.397, 7.572], [4.732, 4.597, 5.634], [8.635, 9.6, 5.721], [7.799, 8.49, 9.595], [4.528, 9.612, 22.001], [4.48, 9.577, 19.081], [1.361, 10.208, 15.29], [4.096, 8.329, 16.983], [0.028, 4.264, 17.243], [7.297, 0.865, 23.76], [1.999, 9.61, 21.794], [0.757, 2.612, 23.383], [7.296, 7.868, 23.772], [0.318, 6.322, 18.267], [7.296, 4.36, 23.766], [4.853, 4.366, 23.809], [2.067, 9.892, 19.661], [4.853, 7.86, 23.811], [4.532, 2.614, 21.996], [0.322, 9.257, 18.774], [8.212, 9.54, 18.39], [8.121, 4.355, 20.1], [4.936, 5.104, 16.136], [10.359, 8.198, 16.212], [6.002, 2.612, 23.389], [9.775, 9.611, 22.003], [4.312, 4.394, 17.782], [2.486, 0.094, 17.761], [7.228, 2.512, 19.755], [4.855, 0.864, 23.811], [7.248, 6.12, 21.811], [6.0, 9.612, 23.392], [7.979, 6.48, 17.749], [2.812, 7.794, 20.051], [2.029, 1.463, 16.06], [0.751, 6.112, 23.385], [1.995, 2.526, 19.457], [9.686, 0.575, 18.4], [5.902, 1.122, 20.075], [3.414, 7.862, 22.28], [5.996, 6.113, 23.392], [0.652, 4.099, 19.347], [8.098, 1.928, 17.9], [8.661, 7.864, 22.294], [6.49, 2.456, 15.459], [7.246, 9.614, 21.807], [7.319, 6.179, 19.65], [4.531, 6.114, 21.992], [10.109, 4.366, 23.814], [8.931, 4.085, 16.12], [2.05, 7.865, 23.758], [3.152, 1.002, 20.23], [9.777, 6.116, 21.999], [1.717, 5.794, 19.686], [6.658, 9.872, 19.693], [0.685, 0.987, 19.758], [3.417, 4.363, 22.277], [3.964, 0.636, 15.897], [5.972, 0.204, 17.446], [2.003, 2.615, 21.794], [8.771, 7.552, 20.112], [2.05, 4.359, 23.752], [4.416, 7.493, 18.812], [3.418, 0.862, 22.278], [8.664, 4.364, 22.292], [10.11, 0.864, 23.812], [9.779, 2.616, 22.0], [0.755, 9.61, 23.384], [6.107, 7.896, 19.878], [8.667, 0.863, 22.289], [2.05, 0.86, 23.748], [3.006, 6.058, 18.107], [9.454, 7.863, 18.139], [2.001, 6.119, 21.799], [10.108, 7.86, 23.816], [7.252, 2.618, 21.805], [7.881, 9.103, 13.821], [8.494, 0.915, 20.154], [8.669, 2.266, 14.414], [3.477, 7.926, 14.276], [5.067, 1.095, 13.884], [7.91, 4.328, 13.415], [3.126, 4.306, 20.073], [1.486, 1.634, 12.092], [2.14, 7.062, 15.919], [1.608, 6.94, 12.793], [5.89, 3.08, 18.174], [8.39, 4.952, 11.872], [3.017, 2.819, 17.658], [7.646, 6.443, 11.428], [6.526, 1.83, 17.052], [9.618, 9.512, 13.979], [7.14, 5.585, 15.498], [0.536, 2.227, 17.463], [5.456, 5.671, 18.942], [1.349, 4.92, 16.048], [1.737, 4.191, 12.811], [4.209, 10.111, 17.33]]}, "structure_after_r2SCAN": {"cell_angstrom": [10.5, 10.5, 29.0], "elements": "O O O O Si O O Si Si Si O O Si O O O O Si Si O O O O O Si Si O Si O O O O O Si Si Si O Si Si Si Si O O O O O O Si O O O O O O O O O O Si Si Si O O Si O O Si O O O Si O O O O O Hf O O Hf O O O O Hf O O O O O O O Hf O Hf O Hf O O Hf O O Hf Hf Hf Hf O Hf Hf O O Hf O O Hf O O O O O O Hf Hf O Hf O O O O O Hf Hf Hf O O Hf O Hf O O Hf O O O Ge O Pm O Pm O O O Pm O O Ge O O Ge O Pm O O O O Ge", "tags": "1011010000011000100100010110010101111111100011011001010111101110100100012111122221221221111122111222111211122112121221212111211212122222122112221111111111111111111111", "positions_angstrom": [[0.953, 8.079, 9.796], [8.428, 9.501, 7.33], [1.159, 2.452, 9.563], [3.453, 9.066, 11.84], [6.46, 1.243, 5.854], [7.276, 9.059, 12.056], [7.334, 5.438, 5.571], [0.918, 10.482, 6.368], [5.293, 10.36, 8.099], [8.407, 6.592, 6.029], [3.147, 2.494, 5.937], [7.081, 0.394, 14.072], [7.077, 7.927, 10.938], [2.041, 4.934, 5.907], [6.105, 4.55, 7.821], [6.341, 0.931, 7.446], [5.154, 10.18, 9.673], [0.314, 2.493, 8.181], [7.405, 8.448, 8.026], [2.622, 10.175, 9.684], [0.814, 1.424, 7.091], [8.409, 8.034, 5.199], [5.873, 8.886, 7.637], [4.963, 5.172, 10.06], [0.693, 5.272, 6.775], [3.878, 10.134, 10.694], [5.933, 2.839, 12.216], [3.574, 0.929, 5.982], [9.287, 2.164, 8.574], [4.971, 2.686, 9.57], [3.861, 0.274, 7.458], [0.455, 2.489, 14.408], [2.281, 0.068, 5.47], [1.178, 9.562, 9.217], [3.079, 7.7, 12.726], [1.005, 5.658, 12.024], [7.442, 7.899, 14.639], [1.714, 6.711, 9.389], [8.507, 2.446, 10.027], [10.293, 9.896, 15.236], [1.582, 2.805, 13.276], [7.872, 6.982, 7.521], [10.147, 10.115, 5.42], [5.003, 0.852, 5.184], [4.485, 0.958, 11.498], [1.482, 5.562, 10.483], [0.218, 3.897, 7.44], [5.694, 2.045, 10.868], [2.902, 2.495, 14.159], [9.927, 5.966, 6.004], [1.153, 6.205, 8.003], [5.54, 7.761, 10.448], [7.592, 0.254, 5.194], [9.515, 0.536, 16.113], [3.555, 4.084, 7.948], [7.154, 1.578, 10.241], [3.911, 6.509, 11.992], [8.221, 4.027, 10.349], [0.548, 1.513, 10.762], [6.264, 4.364, 6.189], [4.433, 6.616, 10.471], [0.224, 0.068, 10.073], [3.301, 7.06, 9.387], [4.898, 4.13, 8.861], [9.573, 2.045, 11.228], [6.743, 2.852, 5.739], [3.355, 4.049, 6.322], [9.917, 5.693, 12.07], [0.94, 9.397, 7.572], [4.732, 4.597, 5.634], [8.635, 9.6, 5.721], [7.793, 8.462, 9.594], [4.439, 9.874, 21.786], [4.386, 9.815, 18.904], [1.328, 10.394, 15.111], [3.955, 8.575, 16.807], [-0.041, 4.543, 17.073], [7.208, 1.127, 23.545], [1.91, 9.872, 21.58], [0.668, 2.874, 23.168], [7.207, 8.13, 23.557], [0.28, 6.606, 18.06], [7.207, 4.622, 23.552], [4.764, 4.628, 23.594], [1.98, 10.147, 19.463], [4.764, 8.122, 23.597], [4.443, 2.876, 21.781], [0.256, 9.512, 18.546], [8.154, 9.789, 18.175], [8.041, 4.604, 19.893], [5.053, 5.282, 15.951], [10.299, 8.444, 16.015], [5.913, 2.874, 23.174], [9.686, 9.873, 21.788], [4.272, 4.649, 17.543], [2.409, 0.356, 17.573], [7.15, 2.76, 19.556], [4.766, 1.126, 23.597], [7.159, 6.382, 21.596], [5.911, 9.874, 23.178], [7.938, 6.675, 17.528], [2.733, 8.027, 19.839], [1.962, 1.678, 15.906], [0.662, 6.374, 23.17], [1.921, 2.782, 19.236], [9.625, 0.828, 18.211], [5.845, 1.356, 19.914], [3.324, 8.124, 22.065], [5.907, 6.375, 23.178], [0.588, 4.368, 19.154], [8.009, 2.148, 17.683], [8.572, 8.126, 22.079], [6.415, 2.672, 15.314], [7.157, 9.876, 21.592], [7.24, 6.416, 19.429], [4.442, 6.376, 21.778], [10.02, 4.628, 23.599], [8.852, 4.269, 15.99], [1.961, 8.127, 23.544], [3.073, 1.266, 20.013], [9.688, 6.378, 21.784], [1.669, 6.051, 19.477], [6.57, 10.117, 19.464], [0.612, 1.232, 19.571], [3.328, 4.625, 22.062], [3.926, 0.873, 15.729], [5.902, 0.402, 17.301], [1.914, 2.877, 21.58], [8.696, 7.797, 19.889], [1.961, 4.621, 23.537], [4.342, 7.734, 18.61], [3.329, 1.124, 22.063], [8.575, 4.626, 22.077], [10.021, 1.126, 23.597], [9.69, 2.878, 21.785], [0.666, 9.872, 23.169], [6.045, 8.142, 19.647], [8.578, 1.125, 22.074], [1.961, 1.122, 23.533], [2.949, 6.299, 17.861], [9.362, 8.114, 17.933], [1.911, 6.381, 21.584], [10.018, 8.122, 23.601], [7.163, 2.88, 21.59], [7.776, 9.319, 13.728], [8.435, 1.187, 19.941], [8.631, 2.392, 14.462], [3.368, 7.94, 14.246], [5.039, 1.482, 13.799], [7.954, 4.376, 13.38], [3.053, 4.564, 19.866], [1.5, 1.699, 12.051], [1.974, 7.356, 15.857], [1.538, 7.067, 12.674], [5.773, 3.277, 18.019], [8.33, 5.017, 11.815], [2.945, 3.091, 17.433], [7.436, 6.459, 11.487], [6.413, 2.038, 16.901], [9.517, 9.766, 13.804], [7.176, 5.776, 15.307], [0.478, 2.487, 17.303], [5.378, 5.908, 18.751], [1.228, 5.22, 15.85], [1.565, 4.313, 12.728], [4.127, 10.342, 17.149]]}, "notes_on_the_results": {"known_limit": "Where our DFT code holds a lanthanide's 4f shell in the core, it uses pslibrary's PAW files with an added f projector. That projector was set by agreement with VASP, so a repeat in VASP isn't wholly independent. "}, "run_times": ["melt and quench of 2 cells with the learned potential PET-MAD, 64 runs (166 atoms): 2,229 to 7,440 s each on 4 vCPUs (AMD EPYC, Intel Xeon).", "r²SCAN relaxation in our DFT code, 127 runs (166 atoms): 146 to 2,264 s each on 16 vCPUs (AMD EPYC, Intel Xeon).", "HSE06 single point in our DFT code, 4 runs (166 atoms): 524 to 1,050 s each on 16 vCPUs (AMD EPYC, Intel Xeon)."]}